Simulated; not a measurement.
{"material": "amorphous Sb₄₈Ge₅Se₄₇", "nominal_atomic_percent": {"Ge": 5.0, "Sb": 48.0, "Se": 47.0}, "how_its_cells_were_made": "A learned potential (a NEP) cooled 6 melts of about 100 atoms (starting temperature 1200 K) at 0.7 to 2.1 K/ps, under 0.3 GPa, and another, PET-MAD, annealed them. VASP, in r²SCAN+rVV10 without spin, then relaxed each glass's atoms and volume at 0 K. The melts were cooled under a load, which was chosen to bring six trial glasses near their measured densities. So fast a quench leaves more disorder than a real glass has, and the composition may really crystallise or unmix.", "cell": "Number 3 of 6. One cell's values scatter about the glass's.", "atoms_in_the_cell": {"Ge": 5, "Sb": 48, "Se": 47}, "structure": {"method": "A learned potential's quench, last relaxed in r²SCAN+rVV10 by our DFT code.", "cubic_cell_side_angstrom": 14.488, "positions_angstrom": {"Ge": [[7.64, 2.44, 13.75], [0.45, 3.0, 11.49], [4.59, 5.09, 1.83], [1.57, 13.28, 9.46], [6.55, 11.23, 4.03]], "Sb": [[0.07, 4.83, 0.23], [11.78, 5.76, 0.17], [9.32, 12.34, 10.81], [10.91, 8.17, 4.05], [8.63, 5.83, 12.05], [7.17, 11.25, 6.62], [9.59, 6.95, 8.76], [2.17, 1.79, 7.2], [12.11, 4.19, 4.26], [10.34, 8.95, 6.83], [7.25, 2.88, 3.26], [6.16, 1.09, 11.91], [4.38, 3.43, 12.22], [10.8, 9.23, 11.81], [8.19, 12.54, 1.2], [6.7, 4.93, 14.02], [2.76, 10.64, 0.07], [1.98, 8.49, 12.82], [2.81, 7.27, 9.08], [12.88, 0.31, 10.53], [8.01, 5.48, 2.09], [1.15, 1.72, 2.24], [14.16, 11.07, 6.16], [4.18, 11.76, 12.31], [3.53, 3.93, 5.79], [0.14, 6.15, 6.32], [9.85, 4.42, 7.4], [4.77, 8.67, 0.89], [11.63, 9.62, 0.84], [5.74, 3.42, 8.41], [0.8, 0.7, 4.93], [3.41, 10.25, 6.02], [9.1, 1.09, 8.79], [11.25, 11.87, 8.62], [11.99, 10.9, 4.14], [6.21, 7.66, 8.25], [12.81, 0.98, 1.92], [13.66, 13.06, 0.5], [6.71, 8.91, 11.48], [0.75, 7.57, 0.8], [4.22, 14.25, 6.83], [4.38, 2.75, 3.34], [2.26, 0.5, 13.28], [10.32, 2.13, 13.87], [14.32, 9.36, 9.72], [11.11, 4.35, 12.23], [8.52, 0.15, 4.53], [12.55, 14.31, 4.55]], "Se": [[10.62, 11.7, 14.24], [4.48, 10.15, 3.64], [10.83, 1.58, 5.33], [1.76, 10.78, 8.75], [12.89, 11.36, 10.63], [12.82, 4.28, 6.81], [5.98, 6.52, 3.33], [2.96, 7.16, 2.19], [6.72, 10.94, 13.02], [4.05, 13.52, 9.31], [6.28, 13.39, 3.13], [7.65, 3.01, 10.2], [10.58, 3.8, 1.48], [6.79, 1.36, 1.19], [4.79, 13.9, 13.74], [10.29, 0.77, 11.18], [8.67, 9.9, 9.86], [14.02, 1.67, 13.22], [1.67, 13.75, 1.25], [1.25, 9.39, 4.92], [1.49, 12.76, 4.65], [1.39, 4.66, 4.48], [6.37, 1.27, 6.88], [7.61, 13.53, 9.26], [2.5, 2.07, 10.69], [9.4, 12.38, 5.97], [1.44, 5.15, 8.46], [7.69, 8.77, 5.96], [8.18, 10.29, 2.54], [9.96, 13.98, 2.48], [5.05, 9.74, 9.57], [4.83, 5.94, 9.97], [13.74, 10.85, 2.08], [11.96, 14.32, 8.1], [13.06, 6.73, 3.74], [9.74, 5.09, 4.88], [9.14, 7.96, 13.5], [4.01, 7.61, 6.64], [3.31, 2.91, 14.45], [4.33, 7.39, 13.09], [0.54, 5.26, 12.19], [13.16, 8.82, 7.45], [13.51, 2.63, 9.63], [1.46, 12.72, 11.9], [11.65, 7.2, 10.34], [13.05, 8.75, 13.33], [7.15, 4.93, 6.88]]}}, "density": {"method": "The volume that VASP's r²SCAN+rVV10 gave after the learned potential's quench.", "known_error": "It was about 4% under the measured density in 32 chalcogenide glasses and films.", "g_per_cm3": 5.42}, "thermal_conductivity": {"method": "Calculated by the harmonic theory of Allen and Feldman, in r²SCAN+rVV10 without spin, by our plane-wave PAW DFT code. That relaxed the cell's atoms again at its volume, to 0.003 eV/Å, and found its force constants by perturbation theory, at 300 eV and Γ. They were interpolated to 4×4×4 wavevectors, with the long-ranged forces of the Born charges. A mode's diffusivity sums its couplings to the others by the heat flux, and we gave that sum's delta function a Gaussian's standard deviation of 0.33 meV, which is four spacings of the lower half of the modes. The modes have Bose–Einstein statistics, and the structure is frozen at every temperature. Anharmonicity, the long free paths of sound waves, any electrons' heat and a film's interfaces are left out.", "known_error": "It usually reads low, and it failed its check on changes. For about 35 chalcogenide glasses and films at room temperature, it gave a median of about 0.75 of the measured value, and 0.6 to 1.15 for eight in ten. Most bulk selenides read about 0.7, as did Ge₂Sb₂Te₅, the best-measured film, while one laboratory's films and two Te-rich glasses mostly read high. It followed the changes among bulk Ge–Ga–Se glasses, but among like tellurides it did worse than assuming none. Other temperatures are unchecked, and many such glasses soften or crystallise below 600 K.", "at_300_k_w_per_m_k": 0.174, "along_x_y_and_z_at_300_k_w_per_m_k": [0.191, 0.18, 0.151], "by_temperature_w_per_m_k": {"100 K": 0.158, "150 K": 0.167, "200 K": 0.171, "250 K": 0.173, "300 K": 0.174, "400 K": 0.175, "500 K": 0.175, "600 K": 0.176}}, "dielectric_response": {"method": "Perturbation theory in r²SCAN+rVV10 by our DFT code, on one shifted k-point, with the ions' part from the harmonic modes at Γ. One soft mode can dominate that part in a cell.", "known_error": "These weren't checked against measurements, and defect levels in a quenched cell's gap can inflate them. In 99 chalcogenide cells the electronic constant was a median 6% above that of a method in VASP, and the static one 9%. In this cell, the program warned that the k-points may be too few for this response.", "electronic_dielectric_constant": 13.8, "static_dielectric_constant": 36.9, "mean_born_charges_e": {"Ge": 2.06, "Sb": 2.11, "Se": -2.38}}, "notes_on_the_results": {"remarks": ["1 of the 6 melts showed Bragg peaks at first, and ended amorphous only when cooled again, faster."]}, "run_times": ["r²SCAN+rVV10 relaxation, perturbation theory with a field and Allen–Feldman sums in our DFT code (100 atoms): 1,299 s on 16 vCPUs (AMD EPYC)."]}